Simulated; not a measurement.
{"formula": "MgAu8Al2", "space_group": "P-1", "property": "electric field gradients and quadrupole couplings", "method": {"name": "r²SCAN", "program": "dft", "known_error": "These runs use's own PAW data, which differ from the ground state's."}, "notes": ["The gradients are for atoms at rest. Vzz is the tensor's principal value of largest size. A coupling is the size of eQVzz/h, for the isotope's tabulated quadrupole moment Q (Stone, IAEA, INDC(NDS)-0833, 2021). A site's number counts its element's sites in the structure's order.", "Spin–orbit coupling is left out, which can move the gradients at and beside Au. In our tests it moved some heavy elements' by next to nothing, and Bi's in Bi₂Se₃ by over half."], "caution": "Some of these results are doubtful; see the notes after them.", "values": {"sites": {"Mg": {"Vzz_1e21_V_per_m2": 2.19, "asymmetry": 0.22, "isotope": "25Mg", "quadrupole_coupling_size_MHz": 10.6, "highest_NQR_line_MHz": 3.13}, "Au1": {"Vzz_1e21_V_per_m2": -16.5, "asymmetry": 0.86, "Vzz_axis": "towards a neighbouring Au", "isotope": "197Au", "quadrupole_coupling_size_MHz": 219, "highest_NQR_line_MHz": 122}, "Au2": {"Vzz_1e21_V_per_m2": 10.0, "asymmetry": 0.66, "Vzz_axis": "at 67° to its shortest bond (to Al)", "isotope": "197Au", "quadrupole_coupling_size_MHz": 133, "highest_NQR_line_MHz": 71.1}, "Au3": {"Vzz_1e21_V_per_m2": 8.12, "asymmetry": 0.13, "Vzz_axis": "at 41° to its shortest bond (to Al)", "isotope": "197Au", "quadrupole_coupling_size_MHz": 107, "highest_NQR_line_MHz": 53.8}, "Au4": {"Vzz_1e21_V_per_m2": -11.9, "asymmetry": 0.54, "Vzz_axis": "at 48° to its shortest bond (to Al)", "isotope": "197Au", "quadrupole_coupling_size_MHz": 158, "highest_NQR_line_MHz": 82.7}, "Al": {"Vzz_1e21_V_per_m2": -0.85, "asymmetry": 0.61, "isotope": "27Al", "quadrupole_coupling_size_MHz": 3.02, "highest_NQR_line_MHz": 0.852}}}, "structure": {"cell": {"a": 4.857, "b": 6.026, "c": 7.439, "alpha": 108.55, "beta": 105.72, "gamma": 99}, "sites": [["Mg", "1a", 0, 0, 0], ["Au", "2i", 0.184, 0.9653, 0.3805], ["Au", "2i", 0.2157, 0.452, 0.3424], ["Au", "2i", 0.299, 0.6464, 0.0444], ["Au", "2i", 0.3687, 0.8559, 0.7594], ["Al", "2i", 0.2641, 0.3761, 0.6823]], "relaxed_in": "r²SCAN", "starting_structure": "a calculated one from the Alexandria database"}, "ground_state": {"method": "r²SCAN", "program": "dft", "energy_above_hull_meV_per_atom": 12, "magnetic_order": "none"}, "notes_on_the_results": {"notes": ["By Löwdin's projections in the DFT code, Au1's d orbitals hold 9.71 electrons, and dxy + dx²−y² − (dxz + dyz)/2 − dz² is +0.03, with z along the axis of Vzz; Au2's d orbitals hold 9.70 electrons, and dxy + dx²−y² − (dxz + dyz)/2 − dz² is −0.03, with z along the axis of Vzz; Au4's d orbitals hold 9.76 electrons, and dxy + dx²−y² − (dxz + dyz)/2 − dz² is +0.04, with z along the axis of Vzz. These counts move charge from anions to cations, so they compare only between sites with like neighbours, and to about 0.03 electron. A positive imbalance makes Vzz more positive, but uneven p orbitals, which aren't counted, often outweigh it.", "The gradient at Au1, Au2, Au3 and Au4 is less sure than the known error says. Those of linear gold(I) were 11 to 38% too small, and those of square-planar gold(III) up to 1.9 mm/s off, most of all where the measured one is near zero.", "At Mg and Al, a coarser mesh of k-points may change the gradient by up to a quarter, or by 0.04 × 10²¹ V/m² where it is small.", "Where the asymmetry is near 1, Vzz's sign and axis say little."]}, "run_times": {"this_property": ["r²SCAN single point with electric field gradients (11 atoms, 1,040 k-points): 41 s on 16 vCPUs (Intel Xeon).", "r²SCAN single point with electric field gradients on a coarser k-mesh as a check (11 atoms, 539 k-points): 1.7 min on 4 vCPUs (Intel Xeon).", "r²SCAN single point (11 atoms, 539 k-points): 28 s on 16 vCPUs (AMD EPYC).", "Together these used 25 vCPU-minutes."]}}